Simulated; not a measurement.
{"formula": "Cu2TiAl", "space_group": "Fm-3m", "property": "vacancy", "of": {"defect": "Ti vacancy", "charge": 0}, "method": {"name": "r²SCAN supercell, relaxed in a fixed cell", "program": "dft", "known_error": "In 25 pure metals the vacancy's energy was 0.3 eV from the measured one on average and up to 1.1 eV off; no alloy or metallic compound was checked, and of magnetic compounds only two oxides, whose O vacancies were 0.3 and 0.9 eV too high."}, "notes": ["It is in a supercell of 64 atoms that repeats every 10.4 Å.", "In the compound the chemical potential of Ti is at most its element's, and wherever it is lower, the vacancy costs less by as much."], "values": {"formation_energy_with_its_atom_put_in_its_element_eV": 1.44, "the_same_with_no_atom_moved_eV": 1.63, "element_as": "ω-Ti (space group P6/mmm, lower in r²SCAN than its usual form)", "change_of_net_moment_muB": 0.0}, "structure": {"cell": {"a": 5.98}, "sites": [["Cu", "8c", 0.25, 0.25, 0.25], ["Ti", "4a", 0, 0, 0], ["Al", "4b", 0.5, 0.5, 0.5]], "relaxed_in": "r²SCAN", "starting_structure": "a measured one from the Crystallography Open Database"}, "ground_state": {"method": "r²SCAN", "program": "dft", "energy_above_hull_meV_per_atom": 0, "magnetic_order": "none"}, "notes_on_the_results": {"notes": ["Relaxing moves the nearest atoms: 8 Cu by 0.21 Å inwards; 6 Al by 0.04 Å outwards.", "A learned potential (PET-OMat) gave DFT its first guess, and found no other low minimum by pushing the atoms around this vacancy."]}, "run_times": {"this_property": ["The learned potential PET-OMat, relaxations of a supercell with a vacancy (63 atoms, 1 defect position): 27 s on 16 vCPUs (AMD EPYC).", "r²SCAN relaxation in a fixed cell, 2 runs (3×3×3 k-mesh, 4 steps): 20 s (64 atoms) and 36 s (63 atoms) on 16 vCPUs (Intel Xeon).", "r²SCAN single point, 3 runs (63 atoms): from 26 s (3×3×3 k-mesh, spin-polarised) to 62 s (6×6×6 k-mesh) on 16 vCPUs (Intel Xeon), summing to 2.2 min.", "r²SCAN single point, 3 runs: from 5 s (4 atoms, 432 k-points) to 40 s (63 atoms, 3×3×3 k-mesh) on 4 vCPUs (Intel Xeon), summing to 53 s.", "Together these used 61 vCPU-minutes.", "Its runs, timed or not, include those on the perfect crystal, but not any shared ones behind its element's energy."]}}